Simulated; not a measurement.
{"formula": "TiGe2O6", "space_group": "C2/c", "property": "point defect", "of": {"defect": "N on O's site", "site": ["O", "8f", 0.1418, 0.23, 0.2448]}, "method": {"name": "r²SCAN supercell at one k-point, searched from several starting structures in PBEsol, corrected for its size, and set against HSE06's band edges", "program": "VASP 6.6.1, with our DFT code for the band edges and the permittivity, and pydefect 0.10.1 for the correction", "known_error": "Twenty-four acceptors' levels were 0.26 eV from measured ones on average, and mostly too deep; formation energies were 0.5 eV off for Schottky and Frenkel pairs, nearly all in halides, and a like calculation of neutral oxygen vacancies was 0.8 eV off."}, "notes": ["Only the nearest neighbours are listed, so longer bonds may be left out.", "The remaining notes are on the crystal's structure and ground state.", "In a wide-gap oxide of Ti, V, Nb, Ta, Mo or W, the gap in r²SCAN is typically 0 to 15% below the measured edge of absorption, by our tests."], "caution": "Some of these results are doubtful; see the notes after them.", "structure": {"cell": {"a": 9.969, "b": 8.89, "c": 5.554, "beta": 109.84}, "sites": [["Ti", "4e", 0, 0.1019, 0.25], ["Ge", "8f", 0.2049, 0.4139, 0.2572], ["O", "8f", 0.1075, 0.0681, 0.6251], ["O", "8f", 0.1346, 0.5232, 0.4444], ["O", "8f", 0.1418, 0.23, 0.2448]], "relaxed_in": "r²SCAN", "starting_structure": "a calculated one from the Materials Project"}, "values": {"stable_charges": null, "transition_levels": null, "formation_energy_with_fermi_level_at_valence_band_top_eV": null, "formation_energy_with_fermi_level_in_mid_gap_eV": null}, "ground_state": {"method": "r²SCAN", "program": "our DFT code", "energy_above_hull_meV_per_atom": 51, "magnetic_order": "none"}, "notes_on_the_results": {"notes": ["Charges from +3 to −1 were calculated, in a supercell of 72 atoms whose images lie 10.0 Å apart. There, at one mean-value k-point, away from Γ, VASP relaxed 18 defect structures with PBEsol, and then, with r²SCAN, the best at each charge that the defect held. A relaxation stops, often at its first step in the second functional, once it is predicted to gain under 4 meV more in the first or 8 meV in the second, and that gain is counted. One that runs out of steps may have up to 50 meV left. The size correction (after Kumagai and Oba) uses a static permittivity of 9.3 to 13.0 by axis. Of three sites it is on the one that is lowest at a charge of −1, by 0.07 and 0.42 eV in PBEsol. Its other charges were started only there, and on another site its levels may differ.", "The band edges are HSE06's, by our DFT code, 5.1 eV apart. Aligned by the mean electrostatic potential, HSE06's valence-band top lies 0.80 eV below r²SCAN's, and its conduction-band bottom 0.53 eV above r²SCAN's, whose gap is 3.80 eV with the supercell's settings. Unless it is said below, a deep level stays put while those edges move, so its depth changes by that edge's shift.", "The defect's levels aren't settled, since at a charge of +2 the whole cell rearranged. Started from the same rearrangement, the perfect supercell gains nothing that matters in PBEsol, so the rearrangement is the defect's own, and reaches too far for this cell.", "The study goes on without counting those runs of the defect, so none of the numbers below is settled. That leaves no calculated state at a charge of +2, though one there may be stable. It may lie far lower, so any formation energy below may be far too high, and any charge beyond those that were calculated is a guess. As the Fermi level rises through the gap, the defect's charge goes from +3 to 0, then −1. (+3/0) isn't settled: at a charge of +2, a state that holds its electron may be missing. Whatever that state's energy, the charges +3 and +1 cross 2.07 eV above the valence-band top and 3.05 eV below the conduction-band bottom. The charge of 0 may not be stable at all, since the state at a charge of +2 may lie lower. (0/−1) lies 2.35 eV above the valence-band top and 2.78 eV below the conduction-band bottom. A missing state could only deepen the acceptor level.", "At a charge of −1, it has 2 Ge at 1.80 to 1.99 Å and 1 Ti at 1.92 Å, where O had 1 Ge at 1.74 Å and 1 Ti at 1.82 Å, and lies 0.7 Å off the site. At a charge of 0, with one unpaired electron and 73% of the atoms' spin on one N, it has 2 Ge at 1.85 to 2.14 Å and 1 Ti at 2.05 Å, where O had 1 Ge at 1.74 Å and 1 Ti at 1.82 Å, and lies 0.6 Å off the site. At a charge of +3, it has 1 O at 1.21 Å, where O had 1 Ge at 1.74 Å and 1 Ti at 1.82 Å (of which 1 Ti is now 2.42 Å away and 1 Ge is now 2.03 Å away), and lies 0.8 Å off the site, and one Ge atom has moved 1.3 Å off its site.", "Formation energy, not settled: 2.92 eV with the Fermi level in mid-gap (−2.94 eV at the valence-band top and 0.35 eV at the conduction-band bottom), under the conditions of growth that favour the defect most, with chemical potentials, counted from the elements at 0 K, of −1.03 eV for N and −2.73 eV for O, in equilibrium with elemental Ge, N₂ gas at 1000 K and 1 bar and solid GeO₂ from the Materials Project. Where the energy is below zero, the defect would form until it had moved the Fermi level. These energies put the crystal 51 meV per atom above its competing phases of other formulas, so it is taken as level with them, which narrows the chemical potentials' range or fixes them.", "At a charge of 0 the defect can capture an electron from the conduction-band bottom, which frees 2.78 eV. Its luminescence isn't settled, since its levels aren't, so these numbers are only for information. The atoms then move, by 3.2 amu^½ Å in mass-weighted distance, and give 1.22 eV to phonons, so the emission peaks at 1.56 eV. Of that relaxation, 0.37 eV is the correction for the cell's size, mostly for the ions' polarisation beyond it. The motion and its forces are only those within the cell. By the forces that set off that motion, the phonons' mean energy is 62 meV, and so the Huang–Rhys factor is 20. That makes the band 0.65 eV wide at half its height in the cold, and 0.71 eV at 300 K. The two states' parabolas cross 0.50 eV up, which is the classical barrier to capture without light. Any error in HSE06's gap passes into these energies.", "At a charge of +3 and +2 at least one starting structure didn't settle, or rearranged the whole cell, and is left out.", "These further numbers aren't settled. A state at a charge of +2 isn't counted, since the whole cell rearranged. If it is counted, then by r²SCAN's own states, at +3, +2, +1, 0 and −1, (+3/+2) lies 1.71 eV above the valence-band top, and (+2/0) lies 2.18 eV above the valence-band top.", "The remaining notes are on the crystal's structure and ground state.", "The crystal's relaxation moved far from the starting structure."]}, "run_times": {"this_property": ["Our DFT code, r²SCAN single point (18 atoms, 36 k-points): 6 s on 4 vCPUs (AMD EPYC).", "Our DFT code, HSE06 single point with band energies (18 atoms, 30 k-points, bands at 3 k-points): 42 s on 16 vCPUs (AMD EPYC).", "Our DFT code, r²SCAN single point with band energies (18 atoms, 90 k-points, bands at 4 k-points): 39 s on 4 vCPUs (AMD EPYC 7R43).", "Our DFT code, r²SCAN DFPT Γ-point phonons, permittivity and Born charges with their ground state (18 atoms, 36 k-points, further k-points of its own for the field's response): 60 s on 16 vCPUs (Intel Xeon).", "pydefect, finite-size charge corrections, 20 runs: 1 to 2 s each on 4 vCPUs, summing to 38 s.", "Its runs, timed or not, include those on the perfect crystal, and any on an element, but not those behind its hull of competing phases."]}}